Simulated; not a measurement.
{"material": "Rh₂P on InAs(001)", "family": "metallic compounds on III–V and II–VI semiconductors", "design": {"semiconductor": "InAs", "face": "(001)", "contact": "Rh2P"}, "name": "Rh₂P on InAs(001)", "semiconductor": "InAs", "semiconductor_face": "(001)", "contact": "Rh2P", "contact_structure": "relaxed from COD 1539071", "contact_space_group": "Fm-3m", "spin": "none, so any magnetic order is left out", "terminating_element": null, "segregated_element": null, "method": "Periodic cells of alternating semiconductor and contact, each with two interfaces and its own orientation of the contact, which takes the strain. The learned potential PET-MAD chose each cell's endings and arrangement. Our DFT code then relaxed all but the semiconductor's middle in r²SCAN (PAW, 480 eV). A barrier joins r²SCAN's Fermi level to the bulk's HSE06 band edges through the electrostatic potential in that middle, with spin–orbit coupling in the valence edge. It and the interface energy are means of the cell's two interfaces. The interface energy is against the bulk semiconductor and the strained contact, whose strain energy is the learned potential's, at the chemical potentials given, which are in the middle of any range that is left free, and against the pure element for any added atoms. That with no reservoir has each cell at the potentials that favour it least, of those that the two crystals allow. A relaxation has settled once its forces are under 0.12 eV/Å and the next step promises under 0.03 eV, or once they are under 0.35 eV/Å and two steps have gained under 0.03 eV.", "check_against_measurements": {"summary": "This method failed its comparison with measurements on such contacts. Against 47 published barriers of cleanly laid contacts on III–V crystals, nearly all pure metals and two on an antimony-covered face, it was 0.30 eV off (root mean square), and 0.19 eV too low on average. The difference between two contacts on one crystal was 0.22 eV off, which is worse than the 0.17 eV of predicting none, though the difference between two semiconductors under one metal did beat that. These compounds, the ordered alloys and interface energies are unchecked. So these values are this method's, and aren't known to be a real contact's.", "properties": {}}, "notes": ["with one cell, the barrier is that of the arrangement found, and another search could give a different one", "arsenic's chemical potential is against its layers as r²SCAN relaxed them, which lie much further apart than in grey arsenic", "every interface is clean and at 0 K; the search lets the outer 3 to 4 Å of each crystal mix, which for a reactive metal can take up most or all of the contact, as that may be only 11 Å thick", "the search is short and can miss the lowest arrangement, and the barriers have no image lowering or band bending", "the k-mesh is shifted to leave out the zone's centre, so states at a band's very edge aren't sampled; a negative barrier means that the Fermi level lies in the band, and its size is rough", "VASP supplied the band edges' small steps from the k-mesh to the true extrema, and the spin–orbit shift"], "caution": "Some of these results are doubtful; see the notes after them.", "electron_barrier_eV": -0.39, "hole_barrier_eV": 0.64, "hse06_band_gap_eV": 0.25, "interface_energy_J_per_m2": 1.15, "interface_energy_with_no_reservoir_J_per_m2": 1.78, "values_are": "means over the cells", "cells_without_a_result": 0, "barrier_standard_error_eV": 0.14, "barrier_standard_error_is": "from the 0.14 eV by which such a contact's cells usually scatter", "chemical_potentials_against_the_elements_eV": {"In": -0.39, "As": -0.39, "Rh": -0.63, "P": -1.27}, "cells": [{"contact_face": "(100)", "contact_strains_percent": [-0.8, -0.8], "area_angstrom2": 74.6, "formula": "As31In29P21Rh50", "electron_barrier_eV": -0.39, "hole_barrier_eV": 0.64, "interface_energy_J_per_m2": 1.15, "rough_electron_barriers_at_the_semiconductors_upper_and_lower_faces_from_the_field_in_its_middle_eV": [-0.46, -0.31], "k_mesh": [4, 4, 1], "largest_force_eV_per_angstrom": 0.105, "relaxation_settled": true, "thickest_mixed_layer_angstrom": 0.0, "contact_atoms": 71, "contact_atoms_over_3.6_angstrom_from_the_semiconductors": 49, "structure_from_the_learned_potential": {"lattice_angstrom": [[8.638, 0.0, 0.0], [0.0, 8.638, 0.0], [0.686, -2.943, 35.859]], "species": ["Rh", "Rh", "Rh", "Rh", "Rh", "Rh", "Rh", "Rh", "Rh", "Rh", "P", "P", "P", "P", "P", "Rh", "Rh", "Rh", "Rh", "Rh", "Rh", "Rh", "Rh", "Rh", "Rh", "P", "As", "As", "As", "As", "In", "In", "In", "In", "As", "As", "As", "As", "In", "In", "In", "In", "As", "As", "As", "As", "In", "In", "In", "In", "As", "As", "As", "As", "In", "In", "In", "In", "As", "As", "As", "As", "In", "In", "In", "In", "As", "As", "As", "As", "In", "In", "In", "In", "As", "As", "As", "As", "In", "In", "In", "In", "In", "As", "As", "As", "Rh", "Rh", "Rh", "Rh", "Rh", "Rh", "Rh", "Rh", "Rh", "Rh", "P", "P", "P", "P", "P", "Rh", "Rh", "Rh", "Rh", "Rh", "Rh", "Rh", "Rh", "Rh", "Rh", "P", "P", "P", "P", "P", "Rh", "Rh", "Rh", "Rh", "Rh", "Rh", "Rh", "Rh", "Rh", "Rh", "P", "P", "P", "P", "P"], "cartesian_positions_angstrom": [[2.231, 8.445, -14.833], [5.684, 1.535, -14.796], [8.279, 0.674, -14.806], [6.549, 4.127, -14.819], [0.503, 3.266, -14.84], [4.825, 7.578, -14.802], [1.372, 5.856, -14.824], [3.958, 4.987, -14.814], [3.09, 2.398, -14.812], [7.416, 6.722, -14.81], [3.092, 6.715, -13.408], [1.365, 1.543, -13.409], [6.553, 8.457, -13.392], [4.802, 3.252, -13.402], [8.295, 5.0, -13.422], [2.238, 8.449, -12.081], [8.267, 0.705, -12.036], [5.685, 1.55, -12.026], [6.542, 4.142, -12.07], [0.493, 3.278, -12.067], [4.837, 7.547, -12.023], [3.957, 4.984, -12.024], [1.382, 5.849, -12.025], [3.063, 2.424, -12.013], [7.409, 6.712, -12.029], [5.707, 5.815, -10.773], [3.954, 0.663, -10.632], [0.514, 7.612, -10.632], [7.399, 2.459, -10.56], [2.172, 4.126, -10.489], [4.363, 4.625, -8.672], [0.177, 4.02, -8.49], [0.792, 8.392, -8.072], [3.607, 0.226, -8.026], [4.321, 6.605, -6.888], [4.349, 2.477, -6.942], [-0.02, 6.196, -6.905], [-0.001, 1.954, -6.857], [6.478, 2.16, -5.344], [6.478, 6.478, -5.344], [2.16, 2.16, -5.344], [2.16, 6.478, -5.344], [6.478, 4.319, -3.818], [6.478, 0.0, -3.818], [2.16, 4.319, -3.818], [2.16, 0.0, -3.818], [0.0, 0.0, -2.29], [0.0, 4.319, -2.29], [4.319, 0.0, -2.29], [4.319, 4.319, -2.29], [0.0, 2.16, -0.764], [0.0, 6.478, -0.764], [4.319, 2.16, -0.764], [4.319, 6.478, -0.764], [2.16, 6.478, 0.764], [2.16, 2.16, 0.764], [6.478, 6.478, 0.764], [6.478, 2.16, 0.764], [2.16, 0.0, 2.29], [2.16, 4.319, 2.29], [6.478, 0.0, 2.29], [6.478, 4.319, 2.29], [4.319, 4.319, 3.818], [4.319, 0.0, 3.818], [0.0, 4.319, 3.818], [0.0, 0.0, 3.818], [4.319, 6.478, 5.344], [4.319, 2.16, 5.344], [0.0, 6.478, 5.344], [0.0, 2.16, 5.344], [6.462, 2.088, 6.862], [6.448, 6.26, 6.886], [2.165, 2.339, 6.812], [2.192, 6.457, 6.867], [2.648, 0.178, 8.228], [6.028, 4.135, 8.454], [6.539, 8.492, 8.408], [2.208, 4.391, 8.54], [8.417, 4.155, 9.478], [0.327, 8.505, 9.357], [3.068, 1.216, 10.633], [3.952, 4.088, 10.706], [5.758, 0.192, 10.911], [0.191, 2.029, 11.268], [2.0, 7.042, 11.312], [7.184, 5.649, 11.412], [1.17, 0.28, 12.688], [2.036, 2.87, 12.669], [4.65, 2.067, 12.687], [3.761, 8.069, 12.696], [8.096, 3.803, 12.737], [5.497, 4.661, 12.795], [2.906, 5.443, 12.802], [7.249, 1.208, 12.844], [0.316, 6.364, 12.872], [6.363, 7.261, 12.906], [2.93, 1.176, 14.047], [6.355, 2.93, 14.098], [1.192, 4.599, 14.117], [4.618, 6.358, 14.142], [8.095, 8.116, 14.183], [1.2, 0.323, 15.491], [4.642, 2.045, 15.481], [2.059, 2.9, 15.483], [3.779, 8.094, 15.499], [8.095, 3.775, 15.516], [5.509, 4.639, 15.548], [2.909, 5.495, 15.543], [7.231, 1.191, 15.566], [0.325, 6.361, 15.581], [6.368, 7.229, 15.599], [2.057, 7.232, 16.897], [7.235, 5.501, 16.928], [3.782, 3.767, 16.887], [0.33, 2.05, 16.887], [5.501, 0.326, 16.909], [2.92, 5.5, 18.281], [8.104, 3.772, 18.284], [4.643, 2.047, 18.271], [1.189, 0.321, 18.263], [6.368, 7.229, 18.319], [7.235, 1.185, 18.297], [3.779, 8.093, 18.279], [0.327, 6.369, 18.309], [5.508, 4.632, 18.298], [2.054, 2.911, 18.265], [8.097, 8.096, 19.676], [4.645, 6.364, 19.678], [1.191, 4.642, 19.667], [6.374, 2.91, 19.677], [2.917, 1.185, 19.657]]}, "structure_relaxed_in_r2scan": {"lattice_angstrom": [[8.638, 0.0, 0.0], [0.0, 8.638, 0.0], [0.693, -2.951, 35.887]], "species": ["Rh", "Rh", "Rh", "Rh", "Rh", "Rh", "Rh", "Rh", "Rh", "Rh", "P", "P", "P", "P", "P", "Rh", "Rh", "Rh", "Rh", "Rh", "Rh", "Rh", "Rh", "Rh", "Rh", "P", "As", "As", "As", "As", "In", "In", "In", "In", "As", "As", "As", "As", "In", "In", "In", "In", "As", "As", "As", "As", "In", "In", "In", "In", "As", "As", "As", "As", "In", "In", "In", "In", "As", "As", "As", "As", "In", "In", "In", "In", "As", "As", "As", "As", "In", "In", "In", "In", "As", "As", "As", "As", "In", "In", "In", "In", "In", "As", "As", "As", "Rh", "Rh", "Rh", "Rh", "Rh", "Rh", "Rh", "Rh", "Rh", "Rh", "P", "P", "P", "P", "P", "Rh", "Rh", "Rh", "Rh", "Rh", "Rh", "Rh", "Rh", "Rh", "Rh", "P", "P", "P", "P", "P", "Rh", "Rh", "Rh", "Rh", "Rh", "Rh", "Rh", "Rh", "Rh", "Rh", "P", "P", "P", "P", "P"], "cartesian_positions_angstrom": [[2.221, 8.452, -14.854], [5.678, 1.542, -14.802], [8.27, 0.676, -14.814], [6.544, 4.136, -14.835], [0.493, 3.272, -14.846], [4.813, 7.594, -14.813], [1.363, 5.864, -14.839], [3.955, 4.994, -14.825], [3.079, 2.406, -14.824], [7.402, 6.729, -14.816], [3.088, 6.721, -13.43], [1.357, 1.546, -13.426], [6.54, 8.46, -13.397], [4.791, 3.246, -13.419], [8.291, 5.018, -13.435], [2.228, 8.455, -12.099], [8.252, 0.726, -12.043], [5.675, 1.555, -12.024], [6.532, 4.144, -12.095], [0.495, 3.296, -12.082], [4.828, 7.543, -12.027], [3.934, 4.977, -12.043], [1.381, 5.859, -12.029], [3.049, 2.432, -12.014], [7.397, 6.714, -12.021], [5.683, 5.805, -10.779], [3.938, 0.658, -10.639], [0.511, 7.634, -10.641], [7.399, 2.486, -10.566], [2.174, 4.149, -10.459], [4.352, 4.621, -8.689], [0.214, 4.018, -8.515], [0.808, 8.408, -8.09], [3.61, 0.212, -8.045], [4.328, 6.592, -6.878], [4.349, 2.459, -6.914], [-0.018, 6.213, -6.893], [-0.006, 1.973, -6.849], [6.478, 2.16, -5.344], [6.478, 6.478, -5.344], [2.16, 2.16, -5.344], [2.16, 6.478, -5.344], [6.478, 4.319, -3.818], [6.478, 0.0, -3.818], [2.16, 4.319, -3.818], [2.16, 0.0, -3.818], [0.0, 0.0, -2.29], [0.0, 4.319, -2.29], [4.319, 0.0, -2.29], [4.319, 4.319, -2.29], [0.0, 2.16, -0.764], [0.0, 6.478, -0.764], [4.319, 2.16, -0.764], [4.319, 6.478, -0.764], [2.16, 6.478, 0.764], [2.16, 2.16, 0.764], [6.478, 6.478, 0.764], [6.478, 2.16, 0.764], [2.16, 0.0, 2.29], [2.16, 4.319, 2.29], [6.478, 0.0, 2.29], [6.478, 4.319, 2.29], [4.319, 4.319, 3.818], [4.319, 0.0, 3.818], [0.0, 4.319, 3.818], [0.0, 0.0, 3.818], [4.319, 6.478, 5.344], [4.319, 2.16, 5.344], [0.0, 6.478, 5.344], [0.0, 2.16, 5.344], [6.468, 2.091, 6.872], [6.456, 6.254, 6.894], [2.161, 2.331, 6.84], [2.189, 6.454, 6.879], [2.62, 0.151, 8.233], [6.037, 4.14, 8.443], [6.472, 8.493, 8.388], [2.23, 4.396, 8.54], [8.431, 4.116, 9.487], [0.266, 8.602, 9.34], [3.052, 1.196, 10.688], [3.961, 4.043, 10.765], [5.76, 0.222, 10.939], [0.173, 2.022, 11.221], [2.024, 7.033, 11.326], [7.179, 5.645, 11.42], [1.173, 0.274, 12.685], [2.019, 2.86, 12.671], [4.67, 2.074, 12.708], [3.775, 8.055, 12.716], [8.108, 3.807, 12.742], [5.511, 4.672, 12.828], [2.9, 5.43, 12.834], [7.27, 1.219, 12.862], [0.322, 6.363, 12.893], [6.38, 7.268, 12.925], [2.95, 1.181, 14.062], [6.355, 2.932, 14.126], [1.195, 4.586, 14.149], [4.622, 6.364, 14.172], [8.099, 8.123, 14.212], [1.207, 0.32, 15.495], [4.648, 2.049, 15.508], [2.063, 2.896, 15.496], [3.786, 8.102, 15.523], [8.091, 3.776, 15.528], [5.502, 4.646, 15.579], [2.91, 5.502, 15.565], [7.233, 1.192, 15.585], [0.326, 6.36, 15.598], [6.373, 7.232, 15.622], [2.059, 7.237, 16.921], [7.233, 5.498, 16.954], [3.778, 3.769, 16.913], [0.332, 2.047, 16.904], [5.506, 0.327, 16.934], [2.916, 5.5, 18.298], [8.1, 3.771, 18.3], [4.643, 2.049, 18.291], [1.19, 0.322, 18.281], [6.37, 7.232, 18.344], [7.237, 1.185, 18.316], [3.782, 8.095, 18.296], [0.328, 6.369, 18.327], [5.503, 4.637, 18.322], [2.053, 2.911, 18.278], [8.1, 8.093, 19.692], [4.641, 6.368, 19.69], [1.184, 4.636, 19.679], [6.371, 2.913, 19.69], [2.916, 1.185, 19.674]]}}], "notes_on_the_results": {"notes": ["at electron barriers under 0.11 eV the Fermi level is inside r²SCAN's own conduction band, whose electrons may hold the barrier up", "the search could add or remove atoms at the chemical potentials given, as if from a reservoir, and the interface energy includes what that gained; had the two crystals been their only source, with pure elements left over, the same cells would give 1.78 J/m², or less if those elements reacted in turn"]}, "run_times": ["structure search with the learned potential PET-MAD (131 atoms): 586 s on 16 vCPUs (Intel Xeon).", "r²SCAN relaxation in our DFT code (131 atoms): 202 s on 16 vCPUs (AMD EPYC).", "r²SCAN single point in our DFT code (131 atoms): 2,019 s on 16 vCPUs (Intel Xeon)."]}